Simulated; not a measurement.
{"formula": "InSiTe3", "space_group": "C2/m", "property": "self-trapping of a carrier as a small polaron", "of": {"carrier": "hole"}, "method": {"name": "r²SCAN+rVV10 supercell at one k-point, searched from several distortions in PBEsol, with the carrier's self-interaction avoided by taking its energy from an orbital of the distorted, neutral cell and its forces from a run with a twentieth of it", "program": "VASP 6.6.1, with our DFT code for the permittivities", "known_error": "In 34 cases in oxides and halides, of which only three were free holes, it agreed with measurement on whether a carrier traps itself."}, "notes": ["A starting distortion around a single atom was calculated for Te, and for no other element.", "The values leave out spin–orbit coupling.", "The remaining notes are on the crystal's structure and ground state.", "Without spin–orbit coupling, a narrow gap in r²SCAN+rVV10 of a compound of Sb, Te, Hg or Tl can be too wide as well as too narrow.", "With spin–orbit coupling a gap in r²SCAN+rVV10 is usually too narrow, so it needn't be nearer the real one than the gap without."], "values": {"trapping_energy_eV": 0.0}, "structure": {"cell": {"a": 7.067, "b": 12.245, "c": 7.675, "beta": 107.58}, "sites": [["In", "4g", 0, 0.1669, 0], ["Si", "4i", 0.4477, 0, 0.8418], ["Te", "4i", 0.2461, 0, 0.2591], ["Te", "8j", 0.2449, 0.1696, 0.7413]], "relaxed_in": "r²SCAN+rVV10", "starting_structure": "a calculated one from the Alexandria database"}, "ground_state": {"method": "r²SCAN+rVV10", "program": "our DFT code", "energy_above_hull_meV_per_atom": 0, "magnetic_order": "none"}, "notes_on_the_results": {"notes": ["The supercell has 50 atoms, and its images lie 11.9 Å apart. In that cell, at one mean-value k-point, away from Γ, VASP relaxed five starting distortions with PBEsol, in which none bound the hole, and then the likeliest of them with r²SCAN+rVV10. In r²SCAN+rVV10, at that k-point, the undistorted cell's highest filled orbital is 94% on Te and 6% on In, counting only what lies within spheres about the atoms.", "No self-trapped hole was found. From the likeliest starting structure it spread too far to count as localised in both functionals, even when the forces that it exerts on the atoms were artificially increased. So the trapping energy is given as 0. A large polaron, wider than the cell, isn't ruled out."]}, "run_times": {"this_property": ["Our DFT code, r²SCAN single point, 2 runs (10 atoms): 6 s (30 k-points) and 16 s (135 k-points) on 4 vCPUs (AMD EPYC).", "Our DFT code, r²SCAN single point with band energies (10 atoms, 80 k-points, bands at 131 k-points): 10 s on 16 vCPUs (AMD EPYC).", "Our DFT code, r²SCAN single point with band energies, 2 runs (10 atoms, 80 k-points): 12 s (bands at 35 k-points) and 12 s (bands at 30 k-points) on 4 vCPUs (AMD EPYC).", "Our DFT code, r²SCAN DFPT Γ-point phonons, permittivity and Born charges with their ground state (10 atoms, 80 k-points, 7×7×7 k-mesh for the density and further k-points of its own for the field's response): 2.3 min on 16 vCPUs (AMD EPYC).", "pydefect, finite-size charge corrections: 3 s on 4 vCPUs (AMD EPYC)."]}}